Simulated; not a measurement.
{"formula": "Mg6NiAu5", "space_group": "Cmmm", "property": "Mössbauer parameters", "of": {"nucleus": "197Au"}, "method": {"name": "r²SCAN", "program": "dft", "known_error": "Those of linear gold(I) were 11 to 38% too small, and those of square-planar gold(III) up to 1.9 mm/s off, most of all where the measured one is near zero."}, "notes": ["Spin–orbit coupling is left out, which can move the gradients at and beside Au. In our tests it moved some heavy elements' by next to nothing, and Bi's in Bi₂Se₃ by over half.", "The line was fitted to shifts from −1.47 to +2.45 mm/s, so one outside that range may be further off."], "caution": "Some of these results are doubtful; see the notes after them.", "values": {"sites": {"Au1": {"isomer_shift_mm_per_s": null, "quadrupole_splitting_mm_per_s": -0.92, "Vzz_1e21_V_per_m2": -8.68, "asymmetry": 0.11, "Vzz_axis": "along c"}, "Au2": {"isomer_shift_mm_per_s": null, "quadrupole_splitting_mm_per_s": 0.56, "Vzz_1e21_V_per_m2": 4.97, "asymmetry": 0.62, "Vzz_axis": "along c"}, "Au3": {"isomer_shift_mm_per_s": null, "quadrupole_splitting_mm_per_s": 0.21, "Vzz_1e21_V_per_m2": 2.02, "asymmetry": 0.06, "Vzz_axis": "along c"}}}, "structure": {"cell": {"a": 4.552, "b": 13.673, "c": 6.512}, "sites": [["Mg", "4k", 0, 0, 0.2461], ["Mg", "8n", 0, 0.3372, 0.243], ["Ni", "2b", 0.5, 0, 0], ["Au", "2c", 0.5, 0, 0.5], ["Au", "4i", 0, 0.1613, 0], ["Au", "4j", 0, 0.1712, 0.5]], "relaxed_in": "r²SCAN", "starting_structure": "a calculated one from the Alexandria database"}, "ground_state": {"method": "r²SCAN", "program": "dft", "energy_above_hull_meV_per_atom": 31, "magnetic_order": "none"}, "notes_on_the_results": {"notes": ["The parameters are for atoms at rest. Velocities are for the γ ray of 77.3 keV. The splitting has the sign of eQVzz, for the ground level's tabulated quadrupole moment Q of +547 mb (Stone, IAEA, INDC(NDS)-0833, 2021). A site's number counts its element's sites in the structure's order.", "At Au1 the isomer shift comes out as +4.42 mm/s.", "At Au1, a coarser mesh of k-points changes the quadrupole splitting by 0.08 mm/s.", "At Au2 the isomer shift comes out as +4.53 mm/s.", "At Au2, a coarser mesh of k-points changes the quadrupole splitting by 0.03 mm/s.", "At Au3 the isomer shift comes out as +4.17 mm/s.", "At Au3, a coarser mesh of k-points changes the quadrupole splitting by 0.04 mm/s.", "By Löwdin's projections in the DFT code, Au1's d orbitals hold 9.83 electrons, and dxy + dx²−y² − (dxz + dyz)/2 − dz² is +0.01, with z along the axis of Vzz; Au2's d orbitals hold 9.83 electrons, and dxy + dx²−y² − (dxz + dyz)/2 − dz² is 0.00, with z along the axis of Vzz; Au3's d orbitals hold 9.83 electrons, and dxy + dx²−y² − (dxz + dyz)/2 − dz² is 0.00, with z along the axis of Vzz. These counts move charge from anions to cations, so they compare only between sites with like neighbours, and to about 0.03 electron. A positive imbalance makes Vzz more positive, but uneven p orbitals, which aren't counted, often outweigh it.", "The isomer shift is against a source in Pt, from the density at the nucleus by a straight line that is fitted to the measured shifts of 12 sites. It misses those by nearly a fifth of their range, so the shift isn't given as a value.", "The remaining notes are on the crystal's structure and ground state.", "The crystal's relaxation began in space group P2/m with 12 atoms in the primitive cell, and ended within 0.03 Å of the higher symmetry of space group Cmmm."]}, "run_times": {"this_property": ["r²SCAN single point with electric field gradients (12 atoms, 900 k-points): 2.0 min on 4 vCPUs (Intel Xeon).", "r²SCAN single point with electric field gradients on a coarser k-mesh as a check (12 atoms, 440 k-points): 3.2 min on 4 vCPUs (Intel Xeon).", "r²SCAN single point (12 atoms, 440 k-points): 27 s on 16 vCPUs (AMD EPYC).", "Together these used 28 vCPU-minutes."]}}